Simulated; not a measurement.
{"formula": "K2ThNpTe4", "space_group": "P2/m", "property": "band gap", "method": {"name": "HSE06, without phonons or spin–orbit coupling", "program": "dft", "known_error": "In our tests HSE06 left no gap in two magnets that are measured to have one of about 1 eV or more."}, "notes": ["The calculation keeps the crystal's symmetry, so it could miss a gap that needs orbitals or charges to order, or atoms to pair.", "The remaining notes are on the crystal's structure and ground state.", "A partly filled 5f shell has several states in r²SCAN, and a calculation can end in one that is up to 0.1 eV per atom above the lowest, with another gap and another ranking of the magnetic orders. In our tests, r²SCAN's volumes for metals with moments on uranium, plutonium or americium ran from 6% too small to 15% too large.", "The ground state's moments on neptunium are the spins alone, without the orbital moments that spin–orbit coupling brings. The real moments on neptunium, and their order, may be quite different, and in many such metals they vanish.", "DFT can miss strong correlation in the 5f bands of neptunium, so the real states at the Fermi level may be quite different.", "r²SCAN+rVV10 can give a metal moments that are too large, or that the real one lacks, and can choose the wrong order."], "values": {"band_gap_eV": 0.0}, "structure": {"cell": {"a": 7.84, "b": 4.506, "c": 8.586, "beta": 107.49}, "sites": [["K", "1a", 0, 0, 0], ["K", "1e", 0.5, 0.5, 0], ["Th", "1f", 0, 0.5, 0.5], ["Np", "1g", 0.5, 0, 0.5], ["Te", "2m", 0.2399, 0, 0.7216], ["Te", "2n", 0.258, 0.5, 0.2795]], "relaxed_in": "r²SCAN+rVV10", "starting_structure": "a calculated one from the Alexandria database"}, "ground_state": {"method": "r²SCAN+rVV10", "program": "dft", "energy_above_hull_meV_per_atom": 25, "band_gap_eV": 0.0, "band_gap_with_spin_orbit_eV": 0.0, "magnetic_order": "antiferromagnetic"}, "run_times": {"this_property": ["HSE06 single point with band energies, 2 runs (16 atoms, 30 k-points, bands at 8 k-points, spin-polarised): 15 to 21 min each on 32 vCPUs (AMD EPYC).", "PBEsol+U single point, 3 runs (16 atoms, 6 k-points, spin-polarised): 7 s to 2.7 min each on 4 vCPUs (AMD EPYC), summing to 3.1 min.", "PBEsol+U search for the lowest filling of the orbitals (16 atoms, 6 k-points, spin-polarised, light settings): 1.8 min on 4 vCPUs (AMD EPYC).", "Together these used 20 vCPU-hours."]}}